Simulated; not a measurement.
{"compound": "Al(hfac)(Me)2", "formula": "C7H7AlF6O2", "g_per_mol": 264.1, "ligands_with_charges_guessed_from_their_bond_lengths": {"hfac": "FC(F)(F)C(=O)C=C([O-])C(F)(F)F, bound by 2 O in the start", "Me": "[CH3-], bound by 1 C in the start"}, "crystal": "This packing is hypothetical. The start is the measured structure of In(hfac)(Me)2 (at 223 K, Chongying Xu et al., 2000, doi:10.1021/ic990266a; COD 4320896), with its In replaced by Al. A real crystal of the compound, if there is one, may pack or join in another way, which would probably make it less volatile. Some of its sites were disordered, and only one of each was kept. As it's used here, it's in I4_1/a and is made of molecules, with 8 C7H7AlF6O2 in a primitive cell.", "method": "Plane-wave PAW DFT in VASP 6.6.1, at 520 eV, without spin–orbit coupling. rev-vdW-DF2 relaxed the crystal, with its cell and in its starting symmetry unless a mode at Γ proved clearly unstable, and the free molecule. r²SCAN-D4, r²SCAN+rVV10 and, in all but the dearest crystals, PBE0-D4 are single points on those structures. The compound is taken to stay this crystal and to evaporate whole: melting, other crystal forms, the loss of a ligand and decomposition weren't calculated, so a value doesn't show that it can be sublimed. Each molecule is in a cube that keeps it over 9 Å from its images, with a dipole correction. The crystal's k-mesh is 2×1×1 for its energies, in a primitive cell of 10.6×15.3×15.3 Å, and repeats over at least 10.5 Å for its relaxation. PBE0's exact exchange is cut off at 7 Å in both phases. No larger or smaller molecule was tried in the vapour. Its vibrations weren't calculated, so it has no vapour pressure, and the crystal's stability is untested.", "known_errors": ["In a check against measurements, rev-vdW-DF2 met our marks for enthalpies and temperatures, but missed our mark for changes between like compounds. They're mostly halides, carbonyls, cyclopentadienyls and β-diketonates, with no amide or alkoxide. Some vibrations, single points and gases' shapes were redone after its first scores.", "On 69 measured crystals the enthalpy's mean error was 13% in rev-vdW-DF2, 13% in r²SCAN-D4, 19% in r²SCAN+rVV10 and 11% in PBE0-D4, with biases of +8%, +3%, +17% and +3%. Part of that is the measurements', as two of one compound differ by 13% on average, in the 39 that have several. In rev-vdW-DF2 the change between 92 like pairs was off by 14 kJ/mol (81% of its mean size), with the right sign in 40 of the 53 changes of 10 kJ/mol or more.", "On 29, the kelvins at which a measured pressure is reached were off by 8%, 12%, 8% and 12%, in that order of methods, and the pressures by a mean 1.0, 1.6, 1.0 and 1.7 powers of ten. For the 16 metal-organics, hypothetical packings included, log10 of the calculated pressure over the measured one averaged +1.2, +1.9, +0.1 and +2.4, and 9 M(acac)3's entropies of sublimation were 12 to 20% too high, which r²SCAN+rVV10's high enthalpies offset.", "Hypothetical packings were off by 24% in 25 enthalpies and 15% in 6 temperatures, in rev-vdW-DF2. The worst temperature, ZrBr4's, was off by -44%.", "A second DFT program, our DFT code, repeated 44 early crystals' static energies on the same structures. It differed by a mean 1.5% in r²SCAN+rVV10, but was always lower in rev-vdW-DF2: by 4 to 7% for compounds with carbon, and by up to 18% for halides.", "In small crystals, 680 eV (six tested) or finer grids (five) moved the static energies by 0.6% at most. Another 3 Å on the least vacuum and the mesh's least repeat (eleven) moved them by up to 0.3%, or 2% in SbI3. A larger cell for the vibrations moved six crystals' entropies by up to 1.6%, and their lowest optical modes by up to 7%, but in 39 whose first cell had forces of over 0.04 eV/Å it moved the entropy by up to 6%, and in 17 of those a low mode by 10 to 58%. ", "For a random 30 early molecules of over 35 atoms, a longer search of the gas's shapes, from another seed, gained at most 0.6 kJ/mol (0.3% of the static energy). "], "spin": {"net_unpaired_electrons": "0", "about": "No other spin of the crystal's own molecule was calculated."}, "sublimation": [{"change": "Al(hfac)(Me)2, crystal → Al(hfac)(Me)2, gas", "static_energy_kJ_per_mol": {"rev-vdW-DF2": 64.8, "r²SCAN-D4": 61.6, "r²SCAN+rVV10": 74.1, "PBE0-D4": 55.2, "range": "18.9 kJ/mol, 30% of their mean size"}, "enthalpy_at_298_K_kJ_per_mol_guessed_as_2RT_less": {"rev-vdW-DF2": 59.8, "r²SCAN-D4": 56.7, "r²SCAN+rVV10": 69.2, "PBE0-D4": 50.3, "range": "18.9 kJ/mol, 32% of their mean size"}}], "parts_of_the_first_static_energy_kJ_per_mol": {"parting_the_rigid_molecules_in_rev-vdW-DF2": 68.3, "their_relaxing_in_the_gas_in_rev-vdW-DF2": -3.6, "the_D4_term_of_r²SCAN-D4": 40.7, "the_D4_term_of_PBE0-D4": 67.8}, "in_rev-vdW-DF2": {"mean_bonds_Å": {"relaxed_crystal": {"Al–O": 1.898, "Al–C": 1.953}, "gas": {"Al–O": 1.891, "Al–C": 1.952}}, "crystal": {"density_g_per_cm3": 1.602, "short_contacts_between_molecules_Å": {"F···F": 2.72, "F···H": 2.56, "C···H": 2.92, "Al···F": 3.55}, "space_group": "I4_1/a", "hall_symbol": "I 4bw -1bw", "cell_Å_and_degrees": [20.308, 20.308, 10.619, 90.0, 90.0, 90.0], "fractional_sites": "Al 0.5674 0.6991 0.4724; F 0.6811 0.7661 0.1067; F 0.6163 0.6835 0.0571; F 0.5874 0.7845 0.0081; F 0.5314 0.9276 0.4632; F 0.4349 0.8790 0.4789; F 0.4671 0.9186 0.2974; O 0.5946 0.7059 0.3017; O 0.5244 0.7820 0.4665; C 0.5475 0.8108 0.2529; C 0.5835 0.7537 0.2269; C 0.5215 0.8212 0.3733; C 0.6172 0.7470 0.0977; C 0.4879 0.8873 0.4032; C 0.6463 0.7123 0.5743; C 0.4977 0.6328 0.4811; H 0.5416 0.8483 0.1806; H 0.6757 0.7540 0.5386; H 0.6786 0.6687 0.5741; H 0.6343 0.7230 0.6736; H 0.4757 0.6234 0.3878; H 0.4575 0.6497 0.5434; H 0.5154 0.5854 0.5180"}, "gas": {"Al(hfac)(Me)2": {"search": "The learned potential OrbMol-v2 relaxed 16 shaken starts, with any groups turned, and no other isomer tried. DFT relaxed the shape that it has in the crystal's start, and the potential's lowest. They ended within 0.3 kJ/mol.", "ligand_atoms_at_bonding_distance": "Al has 2 C and 2 O", "dipole_D": 1.0, "structure_Å": "Al -0.419 -0.539 -2.209; F -1.899 2.955 0.373; F -3.105 1.255 1.074; F -1.427 1.989 2.289; F 2.153 -2.628 0.967; F 2.294 -0.874 2.281; F 3.379 -0.903 0.371; O -1.269 0.582 -0.946; O 0.907 -1.047 -0.961; C 0.175 0.225 0.922; C -0.922 0.789 0.262; C 1.019 -0.664 0.249; C -1.847 1.762 1.016; C 2.226 -1.274 0.984; C 0.417 0.590 -3.565; C -1.574 -2.079 -2.535; H 0.372 0.478 1.959; H -0.334 1.064 -4.219; H 1.087 0.010 -4.221; H 1.020 1.401 -3.124; H -2.476 -1.797 -3.104; H -1.916 -2.555 -1.601; H -1.059 -2.856 -3.124"}}}, "run_times": ["r²SCAN single point on a molecule, to choose its spin, in VASP (23 atoms): 56 s on 16 vCPUs (Intel Xeon).", "rev-vdW-DF2 relaxation of a crystal and its cell in VASP (184 atoms): 5,902 s on 16 vCPUs (Intel Xeon).", "single points on a crystal, up to r²SCAN+rVV10, in VASP (184 atoms): 1,097 s on 16 vCPUs (AMD EPYC).", "single points on a crystal, up to PBE0, in VASP (184 atoms): 11,899 s on 16 vCPUs (Intel Xeon).", "rev-vdW-DF2 single point on a molecule in its crystal's shape, in VASP (23 atoms): 126 s on 16 vCPUs (AMD EPYC).", "a search of a molecule's shapes, with the learned potential OrbMol-v2 (23 atoms): 52 s on 8 vCPUs (AMD EPYC).", "rev-vdW-DF2 relaxation of a molecule in VASP, 2 runs (23 atoms): 898 to 1,631 s each on 16 vCPUs (AMD EPYC).", "single points on a molecule, up to r²SCAN+rVV10, in VASP (23 atoms): 339 s on 16 vCPUs (AMD EPYC).", "single points on a molecule, up to PBE0, in VASP (23 atoms): 153 s on 16 vCPUs (AMD EPYC)."]}